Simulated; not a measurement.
{"formula": "Cs2K3IrO6", "space_group": "C2/m", "property": "relaxed structure and formation energy", "method": {"name": "r²SCAN", "program": "Our DFT code, and our DFT code for spin–orbit coupling, in r²SCAN's locally collinear form", "known_error": "On oxides and halides in our tests, it missed measured formation enthalpies by 0.07 eV per atom and volumes by 1% on average. Its competing phases and elements may have used any of our builds. Put on one zero, their energies agreed within 0.13 meV per atom in nine of ten, but about one magnetic run in fifty ended in another state."}, "notes": ["A learned potential took the relaxation's first steps, and DFT finished it. No distortion of lower symmetry was looked for, except any that an order of spins or orbitals brings, so the crystal may be unstable against one.", "The values with spin–orbit coupling rest on a further run, with no atom moved and the spins started along c. All the others leave it out. In our tests on six compounds, our DFT code and VASP differed by 0.01 eV per atom on average in the coupling's effect on the formation energy.", "The hull is built from a list of measured and predicted phases of these elements, in the same method. Most of those were relaxed by a learned potential and then loosely by DFT, which in a few left the potential's cell as it was.", "In our tests the cohesive energies of 22 transition metals missed by 0.4 eV per atom on average, and a compound carries its elements' errors in proportion.", "A label such as K1 counts that element's sites, in the structure's order.", "The formation energy is relative to bcc Cs, bcc K, fcc Ir and O₂ molecules.", "Our list of phases has no other structure of this formula, so none was compared.", "Its gap is called direct or indirect in the zone of the magnetic cell, which is twice as large as the crystal's primitive cell and folds its bands.", "Its two gaps alone don't show whether spin–orbit coupling has inverted the bands.", "The magnetic orders were compared without spin–orbit coupling, which is strong on Ir, and can change which is lowest.", "r²SCAN can choose the wrong magnetic order, or give one to a crystal that really has none."], "caution": "Some of these results are doubtful; see the notes after them.", "values": {"formation_energy_eV_per_atom": -1.293, "energy_above_hull_meV_per_atom": 34, "cohesive_energy_eV_per_atom": 3.63, "band_gap_eV": 0.17, "gap_is_direct": false, "least_direct_gap_eV": 0.21, "density_g_per_cm3": 4.77, "volume_Å3_per_atom": 19.47, "magnetic_order": "antiferromagnetic", "kind_of_order_is_decided_in_this_method": true, "net_moment_μB_per_formula_unit": 0.0, "formation_energy_with_spin_orbit_eV_per_atom": -1.304, "band_gap_with_spin_orbit_eV": 0.26, "dimensions_of_bonding": 3, "is_polar": false, "nearest_neighbours_Å": {"Ir–O": 1.9, "K–O": 2.57, "Cs–O": 2.92}, "neighbours": {"Cs": "6 O (2 at 2.92, 2 at 2.95 and 2 at 2.96 Å)", "K1": "6 O (4 at 2.64 and 2 at 3.48 Å) [2 more O at 3.96 Å]", "K2": "4 O (2 at 2.57 and 2 at 2.60 Å) [KO₄, all to one side, with angles of 63, 93, 103 and 162°]", "Ir": "6 O (2 at 1.90 and 4 at 1.94 Å) [IrO₆ octahedron]", "O1": "1 Ir at 1.90 Å, 3 K (2 at 2.57 and 1 at 3.48 Å) and 2 Cs at 2.92 Å", "O2": "1 Ir at 1.94 Å, 2 K at 2.60 and 2.64 Å and 2 Cs at 2.95 and 2.96 Å"}, "shortest_distances_of_other_pairs_Å": {"K–K": 3.55, "K–Ir": 3.56, "Cs–K": 3.64, "Cs–Cs": 3.91, "Cs–Ir": 3.96}, "lowest_mixture_of_other_formulas": [{"formula": "K5IrO6", "space_group": "C2/m", "share_of_atoms": 0.6, "formation_energy_eV_per_atom": -1.35, "structure_is_from": "Alexandria"}, {"formula": "Cs3IrO4", "space_group": "I4/mmm", "share_of_atoms": 0.267, "formation_energy_eV_per_atom": -1.366, "structure_is_from": "Alexandria"}, {"formula": "Cs2O2", "space_group": "Immm", "share_of_atoms": 0.133, "formation_energy_eV_per_atom": -1.144, "structure_is_from": "the Materials Project"}], "energy_above_that_mixture_meV_per_atom": 34}, "structure": {"cell": {"a": 6.799, "b": 12.014, "c": 6.171, "beta": 112}, "sites": [["Cs", "4g", 0, 0.1695, 0], ["K", "2c", 0, 0, 0.5], ["K", "4h", 0, 0.3522, 0.5], ["Ir", "2b", 0, 0.5, 0], ["O", "4i", 0.3285, 0, 0.1833], ["O", "8j", 0.1793, 0.3867, 0.2013]], "relaxed_in": "r²SCAN", "before_relaxation": {"source": "a calculated one from the Alexandria database", "space_group": "C2/m", "cell": {"a": 6.875, "b": 12.18, "c": 6.322, "beta": 112.2}, "sites": [["Cs", "4g", 0, 0.1707, 0], ["K", "2c", 0, 0, 0.5], ["K", "4h", 0, 0.3565, 0.5], ["Ir", "2b", 0, 0.5, 0], ["O", "4i", 0.3243, 0, 0.1805], ["O", "8j", 0.1788, 0.3869, 0.2006]]}}, "notes_on_the_results": {"notes": ["In its magnetic order, a distortion strains the crystal by up to 0.5% and shifts atoms by up to 0.03 Å, which is averaged out in the structure that is given. Before that averaging, Ir has 6 O (2 at 1.90, 2 at 1.92 and 2 at 1.96 Å).", "Without a U, the gap in r²SCAN of a compound with moments on an open d shell can be several times too narrow.", "The two runs' gaps are 0.26 eV with the coupling and 0.18 eV without it. The gap with the coupling is given as it stands, so its difference from the ground state's own gap includes the change of PAW data. The spins' common axis was held where it started, and another may be lower in energy.", "With spin–orbit coupling, Ir's spin density can point many ways within each atom, and r²SCAN has no unique form for that. The run with it takes the locally collinear form, which follows the spin's direction at each point. The gap and Ir's spin can depend strongly on that choice, and on the code. The projected form, which is our DFT code's default and takes only the spin along one axis, tends to give narrower gaps, and the multicollinear form wider ones. None is known to be the most accurate. We haven't tested this form's energies or densities of states against another code."]}, "run_times": {"relaxation_and_ground_state": ["The learned potential PET-MAD, first guess at the structure, which DFT may not use (12 atoms): 12 s on 4 vCPUs (AMD EPYC).", "Our DFT code, r²SCAN single point, 6 runs (12 atoms): from 11 s (100 k-points, light settings) to 32 s (96 k-points, spin-polarised, light settings) on 4 vCPUs (Intel Xeon), summing to 2.3 min.", "Our DFT code, r²SCAN single point, 12 runs (spin-polarised): from 10 s (24 atoms, 48 k-points, light settings) to 2.4 min (24 atoms, 240 k-points) on 16 vCPUs, summing to 8.1 min.", "Our DFT code, r²SCAN relaxation, 3 runs (spin-polarised): from 24 s (12 atoms, 180 k-points, 5 steps) to 2.3 min (24 atoms, 96 k-points, 9 steps) on 16 vCPUs (Intel Xeon), summing to 3.8 min.", "Our DFT code, r²SCAN single point with band energies, 2 runs (24 atoms, 240 k-points, spin-polarised): 56 s (bands at 133 k-points) and 75 s (bands at 38 k-points) on 16 vCPUs.", "Our DFT code, r²SCAN single point with band energies (24 atoms, 32 k-points, bands at 17 k-points, spin-polarised): 52 s on 16 vCPUs (Intel Xeon).", "Our DFT code, r²SCAN+SOC single point with band energies (24 atoms, 32 k-points, bands at 17 k-points, with a search for the band edges over many further k-points): 2.5 min on 16 vCPUs (Intel Xeon).", "Together these used 4.8 vCPU-hours."]}}